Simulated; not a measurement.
{"series": "The ions of Mo(CO)₅₋ₙ(PF3)ₙ, in the gas", "what_changes": "the number of CO ligands that PF3 replaces, n", "about": "These values are gathered from the members' own records, and the series may have further members that aren't given here. A pair of members is compared in the methods that have both. The methods disagree on it if two put it in opposite orders, each by more than any stated margin, and it's otherwise too close to tell if one is within that margin. Signs are counted likewise. A percentage is null where the mean size is within the margin. Agreement between methods doesn't show that they're right.", "quantities": [{"quantity": "the vertical ionisation energy, in eV", "methods_and_checks": ["Single points in PySCF, in a triple-zeta basis with diffuse functions (quadruple zeta for CCSD(T)), on ωB97X-D3(BJ) structures, with a shared spin–orbit shift and, unless the value is vertical, zero-point energy. A member may never have been made. The check that follows covers only the members that are marked as within it. On 24 measured vertical ionisation energies of transition metals' compounds (d⁰ and d¹⁰ halides and oxides, metallocenes and two carbonyls), ωB97M-V is off by a mean of 0.22 eV (2.3%), which passes the limit of 5% that was set beforehand, as do its trends."], "members": [{"member": "Mo(CO)5", "note": "It's within the check. ωB97M-V lies 0.32 eV outside the other functionals' range for this value, so the main value is unsure. In smaller compounds of transition metals where it did so, CCSD(T) usually lay towards the others.", "ωB97M-V": 8.2, "PBE0-D3(BJ)": 8.52, "r²SCAN-D4": 8.64, "B2GP-PLYP-D3(BJ)": 8.59}, {"member": "Mo(CO)4(PF3)", "ωB97M-V": 8.35, "PBE0-D3(BJ)": 8.64, "r²SCAN-D4": 8.73, "B2GP-PLYP-D3(BJ)": 8.74}, {"member": "Mo(PF3)5", "ωB97M-V": 9.0, "PBE0-D3(BJ)": 9.09, "r²SCAN-D4": 9.01, "B2GP-PLYP-D3(BJ)": 9.36}], "agreement": {"margin": 0.05, "all methods": {"on_each_member's_sign": {"agree": 3, "disagree": 0}, "on_each_pair's_order": {"agree": 3, "disagree": 0}}, "PBE0-D3(BJ) against ωB97M-V": {"on_each_member's_sign": {"agree": 3, "disagree": 0}, "on_each_pair's_order": {"agree": 3, "disagree": 0}, "mean_difference": 0.233, "mean_absolute_difference_as_percent_of_the_mean_size": 2.7, "mean_absolute_difference_in_changes_between_members_as_percent_of_their_mean_size": 28.8}, "r²SCAN-D4 against ωB97M-V": {"on_each_member's_sign": {"agree": 3, "disagree": 0}, "on_each_pair's_order": {"agree": 3, "disagree": 0}, "mean_difference": 0.277, "mean_absolute_difference_as_percent_of_the_mean_size": 3.2, "mean_absolute_difference_in_changes_between_members_as_percent_of_their_mean_size": 53.8}, "B2GP-PLYP-D3(BJ) against ωB97M-V": {"on_each_member's_sign": {"agree": 3, "disagree": 0}, "on_each_pair's_order": {"agree": 3, "disagree": 0}, "mean_difference": 0.38, "mean_absolute_difference_as_percent_of_the_mean_size": 4.5, "mean_absolute_difference_in_changes_between_members_as_percent_of_their_mean_size": 3.8}}}, {"quantity": "the adiabatic ionisation energy, in eV", "methods_and_checks": ["Single points in PySCF, in a triple-zeta basis with diffuse functions (quadruple zeta for CCSD(T)), on ωB97X-D3(BJ) structures, with a shared spin–orbit shift and, unless the value is vertical, zero-point energy. A member may never have been made. Each ion has the lowest form that any start reached. Other isomers weren't searched for, and may lie lower. The check that follows covers only the members that are marked as within it. On 23 measured adiabatic ionisation energies of transition metals' compounds (small oxides, carbonyls, Cp compounds and three monofluorides), ωB97M-V is off by a mean of 0.22 eV (2.9%), which passes the limit of 5% that was set beforehand, as do its trends."], "members": [{"member": "Mo(CO)5", "note": "It's within the check. ωB97M-V lies 0.45 eV outside the other functionals' range for this value, so the main value is unsure. In smaller compounds of transition metals where it did so, CCSD(T) usually lay towards the others.", "ωB97M-V": 7.85, "PBE0-D3(BJ)": 8.3, "r²SCAN-D4": 8.49, "B2GP-PLYP-D3(BJ)": 8.41}, {"member": "Mo(CO)4(PF3)", "note": "ωB97M-V lies 0.38 eV outside the other functionals' range for this value, so the main value is unsure. In smaller compounds of transition metals where it did so, CCSD(T) usually lay towards the others.", "ωB97M-V": 7.94, "PBE0-D3(BJ)": 8.32, "r²SCAN-D4": 8.46, "B2GP-PLYP-D3(BJ)": 8.46}, {"member": "Mo(PF3)5", "ωB97M-V": 8.26, "PBE0-D3(BJ)": 8.38, "r²SCAN-D4": 8.38, "B2GP-PLYP-D3(BJ)": 8.64}], "agreement": {"margin": 0.05, "all methods": {"on_each_member's_sign": {"agree": 3, "disagree": 0}, "on_each_pair's_order": {"agree": 0, "disagree": 2, "too_close_to_tell": 1}}, "PBE0-D3(BJ) against ωB97M-V": {"on_each_member's_sign": {"agree": 3, "disagree": 0}, "on_each_pair's_order": {"agree": 2, "disagree": 0, "too_close_to_tell": 1}, "mean_difference": 0.317, "mean_absolute_difference_as_percent_of_the_mean_size": 4.0, "mean_absolute_difference_in_changes_between_members_as_percent_of_their_mean_size": 80.5}, "r²SCAN-D4 against ωB97M-V": {"on_each_member's_sign": {"agree": 3, "disagree": 0}, "on_each_pair's_order": {"agree": 0, "disagree": 2, "too_close_to_tell": 1}, "mean_difference": 0.427, "mean_absolute_difference_as_percent_of_the_mean_size": 5.3, "mean_absolute_difference_in_changes_between_members_as_percent_of_their_mean_size": 126.8}, "B2GP-PLYP-D3(BJ) against ωB97M-V": {"on_each_member's_sign": {"agree": 3, "disagree": 0}, "on_each_pair's_order": {"agree": 2, "disagree": 0, "too_close_to_tell": 1}, "mean_difference": 0.487, "mean_absolute_difference_as_percent_of_the_mean_size": 6.1, "mean_absolute_difference_in_changes_between_members_as_percent_of_their_mean_size": 43.9}}}, {"quantity": "the adiabatic electron affinity, in eV", "methods_and_checks": ["Single points in PySCF, in a triple-zeta basis with diffuse functions (quadruple zeta for CCSD(T)), on ωB97X-D3(BJ) structures, with a shared spin–orbit shift and, unless the value is vertical, zero-point energy. A member may never have been made. Each ion has the lowest form that any start reached. Other isomers weren't searched for, and may lie lower. The check that follows covers only the members that are marked as within it. On 36 measured adiabatic electron affinities of transition metals' compounds (mostly oxides and carbonyls, with only two halides), ωB97M-V is off by a mean of 0.20 eV (9.8%), which passes the limit of 12% that was set beforehand, as do its trends."], "members": [{"member": "Mo(CO)5", "note": "It's within the check.", "ωB97M-V": 1.77, "PBE0-D3(BJ)": 2.0, "r²SCAN-D4": 2.14, "B2GP-PLYP-D3(BJ)": 1.96}, {"member": "Mo(CO)4(PF3)", "ωB97M-V": 2.01, "PBE0-D3(BJ)": 2.16, "r²SCAN-D4": 2.27, "B2GP-PLYP-D3(BJ)": 2.16}, {"member": "Mo(PF3)5", "ωB97M-V": 2.63, "PBE0-D3(BJ)": 2.68, "r²SCAN-D4": 2.69, "B2GP-PLYP-D3(BJ)": 2.74}], "agreement": {"margin": 0.05, "all methods": {"on_each_member's_sign": {"agree": 3, "disagree": 0}, "on_each_pair's_order": {"agree": 3, "disagree": 0}}, "PBE0-D3(BJ) against ωB97M-V": {"on_each_member's_sign": {"agree": 3, "disagree": 0}, "on_each_pair's_order": {"agree": 3, "disagree": 0}, "mean_difference": 0.143, "mean_absolute_difference_as_percent_of_the_mean_size": 6.7, "mean_absolute_difference_in_changes_between_members_as_percent_of_their_mean_size": 20.9}, "r²SCAN-D4 against ωB97M-V": {"on_each_member's_sign": {"agree": 3, "disagree": 0}, "on_each_pair's_order": {"agree": 3, "disagree": 0}, "mean_difference": 0.23, "mean_absolute_difference_as_percent_of_the_mean_size": 10.8, "mean_absolute_difference_in_changes_between_members_as_percent_of_their_mean_size": 36.0}, "B2GP-PLYP-D3(BJ) against ωB97M-V": {"on_each_member's_sign": {"agree": 3, "disagree": 0}, "on_each_pair's_order": {"agree": 3, "disagree": 0}, "mean_difference": 0.15, "mean_absolute_difference_as_percent_of_the_mean_size": 7.0, "mean_absolute_difference_in_changes_between_members_as_percent_of_their_mean_size": 9.3}}}, {"quantity": "the peak of the total cross section for ionisation by electrons, in Å²", "methods_and_checks": ["The binary-encounter-Bethe (BEB) model, on PySCF's Hartree–Fock orbitals with its threshold moved to DFT's ionisation energy, or on G₀W₀'s levels from ωB97X-D3(BJ). Both have core potentials beyond Ne. On 1 measured peak cross section of a transition metal's compound, BEB on Hartree–Fock's levels is off by 0.30 Å² (2.0%), but that is too few to judge."], "members": [{"member": "Mo(CO)5", "BEB on Hartree–Fock's levels": 18.3, "BEB on G₀W₀'s levels": 21.1}, {"member": "Mo(CO)4(PF3)", "BEB on Hartree–Fock's levels": 19.9, "BEB on G₀W₀'s levels": 23.7}, {"member": "Mo(PF3)5", "BEB on Hartree–Fock's levels": 28.9, "BEB on G₀W₀'s levels": 34.8}], "agreement": {"BEB on G₀W₀'s levels against BEB on Hartree–Fock's levels": {"on_each_member's_sign": {"agree": 3, "disagree": 0}, "on_each_pair's_order": {"agree": 3, "disagree": 0}, "mean_difference": 4.17, "mean_absolute_difference_as_percent_of_the_mean_size": 18.6, "mean_absolute_difference_in_changes_between_members_as_percent_of_their_mean_size": 29.2}}}, {"quantity": "the mean static electronic polarisability, in Å³", "methods_and_checks": ["ωB97M-V without its VV10 term, in PySCF, with all electrons in x2c-TZVPPall and diffuse functions. The polarisability is the electronic part alone, from the dipole in small static fields. The check that follows covers only the members that are marked as within it. On 16 measured polarisabilities (of hydrides, halides, three metallocenes and OsO4), ωB97M-V is off by a mean of 0.31 Å³ (3.6%), which passes the limit of 6% that was set beforehand, as do its trends."], "members": [{"member": "Mo(CO)5", "ωB97M-V": 18.7}, {"member": "Mo(CO)4(PF3)", "ωB97M-V": 19.8}, {"member": "Mo(PF3)5", "ωB97M-V": 24.0}]}]}